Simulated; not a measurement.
{"formula": "Sr3ScCrO6", "space_group": "R-3c", "property": "lattice thermal conductivity", "of": {"temperature_K": 600}, "method": {"name": "the phonons' Boltzmann equation with three-phonon, four-phonon and isotope scattering but none by spins, and wave-like tunnelling between branches, on forces from r²SCAN+U", "program": "The DFT code, phono3py 4.13 and FourPhonon 1.3, with our own scripts for the force constants", "known_error": "In our test of r²SCAN near 300 K on 44 crystals that are bonded in three dimensions, it lay typically 13% above single crystals' measured values and 50% above polycrystals', and one in ten was off by a factor of 2. None of those was a metal or a magnet, or held hydrogen."}, "notes": ["The crystal is taken as perfectly ordered, and any mixing of its elements on one kind of site, as in a solid solution, would usually lower the conductivity, and greatly if their masses differ widely.", "The conductivity is a mean over directions, for the perfect lattice as it is at 0 K, whether or not that survives to this temperature.", "The force constants were fitted to the forces in 64 randomly displaced supercells, with Born charges found by perturbation theory with PBEsol+U, on the crystal as relaxed in that, with a U of 2.8 eV on Cr.", "The forces are those of the antiferromagnetic state that was calculated, at 0 K. Heat that the spins carry is left out, and so is their scattering of phonons. That scattering would lower the lattice's part, above all where the spins are disordered. In our test at 300 K, MnF₂, MnO and MnTe, and NiO and Fe₂O₃ with a U, came out at 0.7 to 1.4 times their measured conductivities, but Cr₂O₃ at 3.4 times.", "The strongest bonds set the cubic forces' share, which says little of a loosely held atom.", "The carriers' medians are weighted by the heat that each mode carries, and that of the free path needn't be the product of the other two. These medians follow whichever modes still carry the heat, so more scattering can raise them.", "The carriers' speed along a direction is only its part that way, and the figures that name no direction are of the mean.", "Branches are counted from the lowest at each wavevector.", "The phonons' mesh has 375 wavevectors, and a listed mode's share of the heat is that of all its equivalent wavevectors together. The modes nearest Γ also stand for the longer waves that the mesh misses, so their shares, and those of the lowest frequencies, depend on the mesh.", "Tunnelling between branches is in the conductivity, and is left out of the shares of the heat and of the medians.", "The grains' walls are taken to scatter every phonon. The values by axis within one grain have the bulk crystal's tunnelling.", "The heat capacity and the diffusivity too are the vibrations' alone.", "Wavevectors q are in the reciprocal axes of the conventional cell.", "The remaining notes are on the crystal's structure and ground state.", "In our tests on oxides, the gap in r²SCAN with a U missed measured ones by 0.5 eV on average, and was about as often too wide as too narrow.", "r²SCAN+U can choose the wrong magnetic order, or give one to a crystal that really has none."], "structure": {"cell": {"a": 9.696, "c": 10.926}, "sites": [["Sr", "18e", 0.3659, 0, 0.25], ["Sc", "6a", 0, 0, 0.25], ["Cr", "6b", 0, 0, 0], ["O", "36f", 0.0194, 0.1698, 0.3846]], "relaxed_in": "r²SCAN+U (U = 1 eV on Cr)", "starting_structure": "a calculated one from the Materials Cloud three-dimensional crystals database, as copied in the data set Massive Atomic Diversity"}, "values": {"conductivity_W_per_m_K": 4.2, "conductivity_by_axis_W_per_m_K": {"a": 2.8, "b": 2.8, "c": 6.8}, "isotopically_pure_conductivity_W_per_m_K": 4.2, "conductivity_in_100_nm_grains_W_per_m_K": 3.6, "conductivity_by_axis_within_one_100_nm_grain_W_per_m_K": {"a": 2.3, "b": 2.3, "c": 6.2}, "frequency_below_which_heat_is_carried_in_100_nm_grains_cm-1": {"50%": 103, "90%": 346}, "percent_of_heat_by_the_lowest_three_branches_in_100_nm_grains": 51, "lattice_thermal_diffusivity_mm2_per_s": 1.4, "isochoric_heat_capacity_MJ_per_m3_K": 2.91, "heat_carriers": {"median_free_path_nm": 8.2, "median_speed_km_per_s": 3.4, "median_lifetime_ps": 2.8, "percent_of_heat_capacity_that_carries_half_the_heat": 1.7}, "heat_carriers_along_the_best_direction": {"median_speed_km_per_s": 3.1, "median_lifetime_ps": 1.3, "percent_of_heat_capacity_that_carries_half_the_heat": 2.5}, "heat_carriers_along_the_worst_direction": {"median_speed_km_per_s": 2.5, "median_lifetime_ps": 3.7, "percent_of_heat_capacity_that_carries_half_the_heat": 0.42}, "frequency_below_which_heat_is_carried_cm-1": {"50%": 92, "90%": 344}, "percent_of_heat_by_frequency_cm-1": {"0 to 50": 19, "50 to 100": 36, "100 to 150": 11, "150 to 200": 8, "200 to 250": 5, "250 to 300": 6, "300 to 350": 7, "350 to 400": 3, "400 to 450": 3, "over 450": 2}, "percent_of_heat_by_branch": {"1": 18, "2": 21, "3": 18, "4": 2, "5": 1, "6": 0, "7 to 66": 39}, "modes_that_carry_the_most_heat": [{"branch": 3, "at": "q = (1/5, 0, 0)", "equivalent_wavevectors": 6, "frequency_cm-1": 51, "speed_km_per_s": 6.3, "lifetime_ps": 9.1, "percent_of_heat": 4.9}, {"branch": 2, "at": "q = (1/5, 0, 0)", "equivalent_wavevectors": 6, "frequency_cm-1": 29, "speed_km_per_s": 3.7, "lifetime_ps": 18, "percent_of_heat": 3.2}, {"branch": 1, "at": "q = (1/5, 0, 0)", "equivalent_wavevectors": 6, "frequency_cm-1": 28, "speed_km_per_s": 3.5, "lifetime_ps": 16, "percent_of_heat": 2.6}, {"branch": 3, "at": "q = (0, 1/5, 1/5)", "equivalent_wavevectors": 6, "frequency_cm-1": 62, "speed_km_per_s": 6.0, "lifetime_ps": 5.6, "percent_of_heat": 2.1}, {"branch": 3, "at": "q = (1/5, 0, 1/5)", "equivalent_wavevectors": 6, "frequency_cm-1": 64, "speed_km_per_s": 6.0, "lifetime_ps": 5.5, "percent_of_heat": 2.1}, {"branch": 2, "at": "q = (1/5, 0, 1/5)", "equivalent_wavevectors": 6, "frequency_cm-1": 43, "speed_km_per_s": 4.2, "lifetime_ps": 11, "percent_of_heat": 2.1}, {"branch": 2, "at": "q = (0, 1/5, 1/5)", "equivalent_wavevectors": 6, "frequency_cm-1": 43, "speed_km_per_s": 4.1, "lifetime_ps": 11, "percent_of_heat": 2.0}, {"branch": 3, "at": "q = (0, 0, 1/5)", "equivalent_wavevectors": 2, "frequency_cm-1": 46, "speed_km_per_s": 7.2, "lifetime_ps": 11, "percent_of_heat": 1.9}], "heat_capacity_weighted_anharmonic_linewidth_percent_of_frequency": 3.4, "cubic_forces_at_classical_thermal_displacements_percent_of_harmonic": 18, "four_phonon_percent_of_heat_carrying_phonons_scattering": 11, "tunnelling_percent_of_conductivity": 22}, "ground_state": {"method": "r²SCAN+U", "program": "dft", "energy_above_hull_meV_per_atom": 0, "magnetic_order": "antiferromagnetic"}, "notes_on_the_results": {"notes": ["The conductivity would be 11% higher without four-phonon scattering, and unchanged in the relaxation-time approximation.", "Our own correction for the longest sound waves, which phono3py's mesh samples poorly, gives 9% of the conductivity.", "Tunnelling isn't calculated again for the mean values without four-phonon scattering, with one isotope of each element and in grains, but is held at 0.91 W/(m K).", "By the fitted force constants, the lowest optical mode at Γ is 117 cm⁻¹, with 98% of its kinetic energy on Sr; and the lowest mode of the waves that double the cell, at q = (1/2, 0, 1/2), is 83 cm⁻¹, moving the atoms mostly perpendicular to c, with 66% of its kinetic energy on Sr and 17% on O.", "A separate calculation of its harmonic spectrum, by frozen waves, found no imaginary mode at its own wavevectors."]}, "run_times": {"this_property": ["Drawing of randomly displaced supercells: 3 s on 4 vCPUs (Intel Xeon).", "r²SCAN+U single point, 68 runs (spin-polarised): from 13 s (66 atoms, 4 k-points) to 87 s (110 atoms, 2×2×2 k-mesh) on 16 vCPUs (AMD EPYC), summing to 39 min.", "PBEsol+U single point (22 atoms, 54 k-points, spin-polarised): 13 s on 4 vCPUs (AMD EPYC).", "PBEsol+U single point (22 atoms, 128 k-points, spin-polarised): 10 s on 16 vCPUs (AMD EPYC).", "PBEsol+U relaxation (22 atoms, 54 k-points, spin-polarised, 5 steps): 9 s on 16 vCPUs (AMD EPYC).", "PBEsol+U single point with band energies, 2 runs (22 atoms, 128 k-points, spin-polarised): 12 s (bands at 32 k-points) and 17 s (bands at 55 k-points) on 16 vCPUs (AMD EPYC).", "PBEsol+U DFPT permittivity and Born charges with their ground state (22 atoms, 54 k-points, spin-polarised): 2.3 min on 16 vCPUs (AMD EPYC).", "phono3py and FourPhonon, phonon Boltzmann transport with three-phonon scattering and randomly sampled four-phonon processes, after a fit of force constants to given forces (22 atoms, 375 three-phonon q-points): 4.2 min on 16 vCPUs (AMD EPYC).", "Together these used 12 vCPU-hours."]}}